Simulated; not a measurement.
{"formula": "LaHfNbN3", "space_group": "P2_1/m", "property": "electric field gradients and quadrupole couplings", "method": {"name": "r²SCAN", "program": "dft", "known_error": "In our tests on 74 crystals, 83 quadrupole couplings of various elements lay typically 10% from the measured ones, and within 25% four times in five, though small ones can be far off."}, "notes": ["The gradients are for atoms at rest. Vzz is the tensor's principal value of largest size. A coupling is the size of eQVzz/h, for the isotope's tabulated quadrupole moment Q (Stone, IAEA, INDC(NDS)-0833, 2021). A site's number counts its element's sites in the structure's order.", "Spin–orbit coupling is left out, which can move the gradients at and beside Hf. In our tests it moved some heavy elements' by next to nothing, and Bi's in Bi₂Se₃ by over half."], "caution": "Some of these results are doubtful; see the notes after them.", "structure": {"cell": {"a": 5.754, "b": 3.31, "c": 8.585, "beta": 103.38}, "sites": [["La", "2e", 0.1443, 0.25, 0.192], ["Hf", "2e", 0.7318, 0.25, 0.4502], ["Nb", "2e", 0.3804, 0.25, 0.8641], ["N", "2e", 0.0657, 0.25, 0.6492], ["N", "2e", 0.5321, 0.25, 0.6462], ["N", "2e", 0.7379, 0.25, 0.014]], "relaxed_in": "r²SCAN", "starting_structure": "a calculated one from the Alexandria database"}, "values": {"sites": {"La": {"Vzz_1e21_V_per_m2": -8.83, "asymmetry": 0.67, "isotope": "139La", "quadrupole_coupling_size_MHz": 44.0, "highest_NQR_line_MHz": 8.98}, "Hf": {"Vzz_1e21_V_per_m2": -11.3, "asymmetry": 0.25, "isotope": "177Hf", "quadrupole_coupling_size_MHz": 920, "highest_NQR_line_MHz": 196}, "Nb": {"Vzz_1e21_V_per_m2": -1.06, "asymmetry": 0.56, "Vzz_axis": "at 71° to its shortest bond (to N)", "isotope": "93Nb", "quadrupole_coupling_size_MHz": 8.17, "highest_NQR_line_MHz": 1.33}, "N1": {"Vzz_1e21_V_per_m2": -1.09, "asymmetry": 0.05, "isotope": "14N", "quadrupole_coupling_size_MHz": 0.537, "highest_NQR_line_MHz": 0.409}, "N2": {"Vzz_1e21_V_per_m2": -1.13, "asymmetry": 0.91, "isotope": "14N", "quadrupole_coupling_size_MHz": 0.56, "highest_NQR_line_MHz": 0.547}, "N3": {"Vzz_1e21_V_per_m2": -0.94, "asymmetry": 0.15, "isotope": "14N", "quadrupole_coupling_size_MHz": 0.463, "highest_NQR_line_MHz": 0.365}}}, "ground_state": {"method": "r²SCAN", "program": "dft", "energy_above_hull_meV_per_atom": 31, "magnetic_order": "none"}, "notes_on_the_results": {"notes": ["By Löwdin's projections, Nb's d orbitals hold 3.89 electrons, and dxy + dx²−y² − (dxz + dyz)/2 − dz² is 0.00, with z along the axis of Vzz. These counts move charge from anions to cations, so they compare only between sites with like neighbours, and to about 0.03 electron. A positive imbalance makes Vzz more positive, but uneven p orbitals, which aren't counted, often outweigh it.", "At La, Hf, N1, N2 and N3, a coarser mesh of k-points may change the gradient by up to a quarter, or by 0.04 × 10²¹ V/m² where it is small.", "Where the asymmetry is near 1, Vzz's sign and axis say little."]}, "run_times": {"this_property": ["r²SCAN single point with electric field gradients, 2 runs (12 atoms): 14 s (560 k-points) and 22 s (1,144 k-points) on 16 vCPUs (AMD EPYC).", "r²SCAN single point (12 atoms, 560 k-points): 16 s on 16 vCPUs (AMD EPYC).", "Together these used 14 vCPU-minutes."]}}